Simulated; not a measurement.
{"material": "rutile TiO₂ with 2 La for Ti and 1 O vacancy in 8 formula units, in the lowest arrangement found, as a (101) film clamped to the lattice of SnO₂", "wanted": "its permittivity, soft modes and gap, as a capacitor's dielectric", "series": ["rutile TiO₂ with 2 M for Ti and 1 O vacancy in 8 formula units, in the lowest arrangement found, as a (101) film clamped to the lattice of SnO₂: M changes", "rutile TiO₂ with 2 La for Ti and 1 O vacancy in 8 formula units, in the lowest arrangement found, as a (hkl) film clamped to the lattice of SnO₂: the film's plane changes", "rutile TiO₂ with 2 La for Ti and 1 O vacancy in 8 formula units, in the lowest arrangement found, as a (101) film clamped to the lattice of an electrode: the electrode changes"], "method": "Plane-wave PAW DFT in VASP 6.6.1 (a patched build, r10), at 0 K and without spin, in a neutral periodic cell, Ti₆La₂O₁₅. It has a cutoff of 600 eV, mostly the GW potentials, a correction for Pulay stress, and 16 k-points, moved a quarter of a step off Γ. The learned potential PET-MAD relaxed all 16 distinct arrangements of the added and missing atoms, and the film keeps the stress-free cell's. It then searched for distortions from 33 shaken starts, and PBEsol relaxed its lowest 2 minima and went on from the lowest. The arrangements had two searches, of which the second and longer favoured symmetric ones, and replaced the first only if PBEsol put it 3 meV per formula unit lower. Each functional relaxed the atoms and the lattice itself, and went on downhill wherever a vibration at Γ was unstable, alone or with a strain, whose stiffness was taken from the learned potential. So only distortions with this cell's period were tried. The film is a bulk cell with no surfaces, which can stretch and shear out of its plane. Its strain is counted from the stress-free cell's lattice in the same functional, with the shear that its dopants' order gives it, and is positive in tension. The electrode gives only its lattice, which is relaxed in that functional without spin. The misfit is between the two crystals' lattices, each averaged to its ideal phase's symmetry. Force constants are by central differences: along all 66 directions in PBEsol, and along the soft and polar ones (17 in r²SCAN+rVV10 and 14 in the LDA) in the others, with PBEsol's between the rest. Optical permittivities and Born charges are by perturbation theory, which VASP doesn't have for meta-GGAs. So each permittivity that is labelled r²SCAN+rVV10 has that functional's structure and forces, but PBEsol's optical part and Born charges on that structure. For fields of 1 MV/cm, the atoms are relaxed at fixed strain under the field's forces on their zero-field Born charges, with the symmetry that the field leaves. Gaps are on a finer mesh through Γ. A hybrid's is for the r²SCAN+rVV10 structure, as PBEsol's gap there plus the hybrid's change from it on a coarse mesh. The dielectric-dependent hybrid is PBE0 with its share of exact exchange set to 1 over PBEsol's mean optical permittivity there.", "definitions": "Permittivities are relative and at fixed strain, for one domain with classical ions at 0 K, and have no part from moving walls, hopping defects or carriers. a, b and c are the conventional axes of the ideal rutile structure, as this cell deforms them. Where it shears them, values along a, b and c are along the three perpendicular directions that lie nearest to them. A mean is a third of the trace. A numerical range is for every force constant being 0.1 eV/Å² stiffer or softer, and a permittivity is given as over a value where a direction that carries a dipole is too flat to resolve. The permittivity between two fields is the change in electric displacement over the change in field, each applied to the relaxed cell. An axis's soft mode is the lowest transverse vibration that gives at least a tenth of the ions' permittivity along it, or else the one that gives most. Where several give about a tenth, a slight change in the forces can change which that is. Even with no strain, a film's plane can split equal vibrations, and so their share. A negative frequency is an imaginary one. A polar distortion is one that allows a polarisation which the ions on their ideal sites wouldn't, and may be only a dopant's off-centring. Shifts are from the nearest ideal sites, less the anions' mean shift. Their polarisation has no part from the electrons, and includes that of the atoms that move around a dopant or vacancy, which isn't ferroelectricity. Space groups hold within 0.012 Å, and coordinations are Hoppe's effective ones. A cell's framework is the bonds of the cations on Ti's sites, up to 1.3 times each one's mean length. The cell counts as its phase while it keeps most of the ideal framework's bonds, gains few others, and keeps roughly its shape, so it may be tilted, distorted, or rebuilt around a dopant.", "known_errors": ["Against measurements, where the first method is judged by marks that were set beforehand. In these checks alone, a cell with any polar distortion counts as having a 1/ε of 0, since none of the measured crystals is ferroelectric.", "1/ε of rutile, anatase, SnO₂ and GeO₂ at room temperature, in r²SCAN+rVV10, PBEsol and the LDA: 7 values are off by a mean 27%, 31% and 21%, or with signs −23%, −31% and −19% (mark 20%). That misses.", "1/ε of rutile, titanates and BaZrO₃ under 50 K, in r²SCAN+rVV10, PBEsol and the LDA: 6 values are off by a mean 32%, 49% and 31%, or with signs −27%, −49% and −2.7% (mark 20%). That misses.", "1/ε between undoped oxides or their axes, in r²SCAN+rVV10, PBEsol and the LDA: 20 changes are off by 23%, 24% and 26% of their mean size (mark 50%); the sign is right in 20, 20 and 20 of 20 (mark 80%). That passes. Scored again afterwards, with each polar cell's own permittivity: 20 changes are off by 24%, 26% and 26% of their mean size; the sign is right in 20, 19 and 20 of 20.", "1/ε with doping or alloying, in rutile, perovskites and MgO, where Al in rutile has only a sign, in r²SCAN+rVV10, PBEsol and the LDA: 7 changes are off by 132%, 122% and 136% of their mean size (mark 50%); the sign is right in 8, 5 and 7 of 10 (mark 80%). That misses. Scored again afterwards, with each polar cell's own permittivity: 7 changes are off by 62%, 72% and 63% of their mean size; the sign is right in 8, 6 and 7 of 10.", "Anatase's soft mode under strain, with no measurement on strained rutile, in r²SCAN+rVV10, PBEsol and the LDA: 3 changes are off by 113%, 121% and 62% of their mean size (mark 50%); the sign is right in 3, 3 and 3 of 3 (mark 100%). That misses.", "SrTiO₃'s permittivity between ±1 MV/cm at room temperature, from a fit that is probably extrapolated, and which of two directions in rutile a field lowers more, in r²SCAN+rVV10, PBEsol and the LDA: 1 value is off by 39%, 54% and 17%, or with signs 39%, 54% and 17% (mark 30%); the sign is right in 1, 1 and 1 of 1 (mark 100%). That misses.", "Undoped oxides' soft modes at room temperature, in r²SCAN+rVV10, PBEsol and the LDA: 11 values are off by a mean 17%, 27% and 15%, or with signs −14%, −27% and −9% (mark 15%). That misses.", "Lattice constants from rutile to RuO₂, IrO₂ and SnO₂, in r²SCAN+rVV10, PBEsol and the LDA: 6 changes are off by 10%, 17% and 16% of their mean size (mark 20%); the sign is right in 6, 6 and 6 of 6 (mark 100%). That passes.", "Undoped oxides' lattice constants at room temperature, in r²SCAN+rVV10, PBEsol and the LDA: 12 values are off by a mean 0.2%, 0.3% and 1.2%, or with signs −0.2%, −0.3% and −1.2% (mark 0.5%). That passes.", "Undoped oxides' optical permittivity, which for the first method is PBEsol's on its structure, in r²SCAN+rVV10, PBEsol and the LDA: 7 values are off by a mean 15%, 16% and 15%, or with signs 15%, 16% and 15% (mark 10%). That misses.", "Undoped oxides' gaps, mostly optical ones, in HSE06, the dielectric-dependent hybrid, r²SCAN+rVV10, PBEsol and the LDA: 18 values are off by a mean 8%, 6%, 29%, 42% and 40%, or with signs −2.6%, 3.0%, −29%, −42% and −40% (mark 10%); 11 changes are off by 38%, 20%, 38%, 48% and 43% of their mean size (mark 50%); the sign is right in 10, 11, 10, 9 and 10 of 11 (mark 80%). That passes.", "Undoped rutile TiO₂ is much too soft here. Its permittivity in r²SCAN+rVV10 is about 270 along a and 440 along c, against a measured 90 and 167 at room temperature, and 115 and 251 at 4 K (Samara and Peercy). So it probably turns polar too readily with strain or dopants. In PBEsol even the stress-free crystal distorts, by its vibration at (½, ½, ¼), which the real one doesn't.", "A ferroelectric cell's permittivity is that of one frozen domain. So a dopant or strain that makes it more polar can lower it here, and yet raise it at room temperature, by bringing the Curie point nearer. No such permittivity has a check against measurements.", "A finer k-mesh moved a soft mode's force constant by up to 0.1 eV/Å² in rutile, anatase and SrTiO₃, which is about 3% of a permittivity of 100, and 30% of one of 1,000. Equivalent axes can differ by as much. Four cases were repeated whole on finer meshes, which moved their gaps by under 1%.", "In the first 63 repeats in Quantum ESPRESSO, with other potentials, PBEsol's 1/ε differed by a median 3%. Soft crystals differed more: KTaO₃'s permittivity was about 330 here and 2,500 there, and BaO's 109 and 75.", "A doped cell is one arrangement, and not an average over them. So the arrangement, and the cell's shape, can decide the sign of a change, and of a trend with the share.", "The learned potential slightly favours polar forms. Of the first 135 cells that were searched again from another seed, two ended lower, by 1 and 4 meV per formula unit. "], "doubts": ["Some of these results are doubtful; see the notes after them."], "static_permittivity_normal_to_the_film": {"r²SCAN+rVV10": 29.9, "PBEsol": 30.6, "LDA": 26.9}, "static_permittivity_along_a_b_c": {"r²SCAN+rVV10": [22.0, 20.3, 27.1], "PBEsol": [22.6, 20.7, 27.9], "LDA": [21.3, 20.0, 24.6]}, "mean_static_permittivity": {"r²SCAN+rVV10": 23.2, "PBEsol": 23.7, "LDA": 22.0}, "principal_static_permittivities": {"r²SCAN+rVV10": [14.4, 24.2, 30.8], "PBEsol": [15.6, 24.4, 31.2], "LDA": [14.4, 23.2, 28.2]}, "optical_permittivity_along_a_b_c": {"PBEsol on the r²SCAN+rVV10 structure": [5.14, 5.03, 5.49], "PBEsol": [5.12, 4.97, 5.43], "LDA": [5.2, 5.08, 5.55]}, "normal to the film": {"static_permittivity's_numerical_range": {"r²SCAN+rVV10": [29.3, 30.7], "PBEsol": [29.9, 31.4], "LDA": [26.4, 27.4]}, "permittivity_between_fields_of_±1_MV_per_cm": {"r²SCAN+rVV10": 29.8, "PBEsol": 30.5, "LDA": 26.8}, "polarisation_gained_in_each_field_uC_per_cm2": {"r²SCAN+rVV10": [2.54, 2.56], "PBEsol": [2.62, 2.6], "LDA": [2.28, 2.29]}, "energy_stored_in_each_field_J_per_cm3": {"r²SCAN+rVV10": [1.26, 1.27], "PBEsol": [1.31, 1.3], "LDA": [1.14, 1.14]}}, "soft_mode_along_a_b_c_per_cm": {"r²SCAN+rVV10": [167, 103, 206], "PBEsol": [162, 212, 98], "LDA": [166, 102, 314]}, "its_share_of_the_ions'_permittivity": {"r²SCAN+rVV10": [0.15, 0.13, 0.13], "PBEsol": [0.18, 0.12, 0.1], "LDA": [0.16, 0.14, 0.09]}, "the_cell's_lowest_and_highest_optical_vibration_per_cm": {"PBEsol": [65, 846]}, "gap_eV": {"r²SCAN+rVV10": 3.21, "PBEsol": 2.81, "LDA": 2.77, "HSE06": 4.45, "dielectric-dependent hybrid": 4.63}, "dielectric-dependent_hybrid's_share_of_exact_exchange": 0.192, "space_group": {"r²SCAN+rVV10": "P1, whose arrangement is itself polar", "PBEsol": "P1, whose arrangement is itself polar", "LDA": "P1, whose arrangement is itself polar"}, "a_b_c_A": {"r²SCAN+rVV10": [5.006, 4.761, 3.192], "PBEsol": [5.046, 4.811, 3.156], "LDA": [4.978, 4.737, 3.146]}, "angles_deg": {"r²SCAN+rVV10": [85.9, 83.0, 78.9], "PBEsol": [86.8, 83.3, 77.5], "LDA": [86.2, 83.5, 78.7]}, "volume_per_formula_unit_A3": {"r²SCAN+rVV10": 37.0, "PBEsol": 37.13, "LDA": 36.09}, "mean_polar_shift_of_Ti_along_a_b_c_A": {"r²SCAN+rVV10": [0.009, -0.01, 0.068], "PBEsol": [0.016, -0.005, 0.058], "LDA": [0.014, -0.011, 0.061]}, "polarisation_of_the_ions'_shifts_by_formal_charges_uC_per_cm2": {"r²SCAN+rVV10": 11.8, "PBEsol": 10.6, "LDA": 11.5}, "as_a_film": {"normal_along_a_b_c": [0.52, -0.08, 0.85], "electrode's_a_c_A": {"r²SCAN+rVV10": [4.747, 3.201], "PBEsol": [4.769, 3.211], "LDA": [4.724, 3.192]}, "strain_of_a_c_that_sets_the_plane_percent": {"r²SCAN+rVV10": [-4.84, 3.64], "PBEsol": [-5.77, 6.65], "LDA": [-4.77, 5.28]}, "mean_stress_in_the_plane_GPa": {"r²SCAN+rVV10": -5.2, "PBEsol": -5.5, "LDA": -4.9}, "energy_over_the_stress-free_cell_meV_per_formula_unit": {"r²SCAN+rVV10": 48.4, "PBEsol": 54.7, "LDA": 42.4}}, "what_explains_them_in_r²SCAN+rVV10": {"by_element": {"Ti": {"mean_bond_A": 1.88, "shortest_bond_A": 1.722, "coordination": 4.7, "largest_shift_A": 0.75, "mean_PBEsol_born_charge_along_a_b_c_e": [4.81, 4.66, 5.41]}, "La": {"mean_bond_A": 2.422, "shortest_bond_A": 2.311, "coordination": 6.3, "largest_shift_A": 0.67, "mean_PBEsol_born_charge_along_a_b_c_e": [4.42, 4.27, 4.74]}, "O": {"largest_shift_A": 0.92, "mean_PBEsol_born_charge_along_a_b_c_e": [-2.51, -2.43, -2.8]}}, "framework's_bonds": {"ideal": 45, "lost": 3, "new": 5}, "cations_on_the_sites_beside_each_anion_vacancy": ["La Ti Ti"], "valence_edge": {"over_the_mean_potential_at_the_oxygen_cores_eV": 122.23, "elements'_shares": {"O": 0.95}}, "conduction_edge": {"over_the_mean_potential_at_the_oxygen_cores_eV": 125.44, "elements'_shares": {"Ti": 0.91, "O": 0.08}}}, "changes": {"from": "rutile TiO₂ with 2 La for Ti and 1 O vacancy in 8 formula units, in the lowest arrangement found, stress-free", "1000 over the mean static permittivity": {"r²SCAN+rVV10": 1.1, "PBEsol": 5.4, "LDA": 1.9, "methods_agree_on_the_sign": "yes"}, "the gap, in eV": {"r²SCAN+rVV10": 0.14, "PBEsol": 0.16, "LDA": 0.12, "HSE06": 0.13, "dielectric-dependent hybrid": 0.09, "methods_agree_on_the_sign": "yes"}}, "r²SCAN+rVV10_structure": {"cell_A": [[5.48, 5.177, 0.309], [4.489, -4.285, -0.066], [-5.593, -0.594, -6.475]], "fractional_positions": {"Ti": "0.4290 0.8906 0.7857; 0.1233 0.6411 0.2623; 0.8020 0.3475 0.6872; 0.1664 0.2728 0.5231; 0.6309 0.1023 0.2196; 0.5811 0.4761 0.9790", "La": "0.0733 0.0631 0.0412; 0.6466 0.7049 0.4490", "O": "0.3503 0.1822 0.7528; 0.3894 0.5636 0.7518; 0.3991 0.7755 0.5331; 0.0883 0.4055 0.3356; 0.1151 0.9671 0.3108; 0.2427 0.5160 0.1328; 0.8882 0.0819 0.7200; 0.8837 0.6629 0.7677; 0.5433 0.2297 0.4162; 0.9221 0.2747 0.5113; 0.6420 0.3813 0.1829; 0.3477 0.9771 0.9809; 0.7034 0.9885 0.9915; 0.6657 0.7921 0.2027; 0.8114 0.4534 0.9629"}}, "notes_on_the_results": {"doubts": ["From some starts the learned potential relaxed the rutile cell into another structure, which it put about 35 meV per formula unit lower, so that cell is probably only metastable.", "The rutile cell is partly rebuilt, since its framework has 5 bonds that the ideal phase lacks.", "The dopants have one of several orientations to the film, the same at every strain. In the stress-free cell, PBEsol's permittivity is 33.2 normal to this plane, and 29.1 to 33.7 over the planes that are equivalent without dopants or distortions.", "Since the film keeps the shear of its dopants' order, lengths in its plane differ by up to 7.8% in r²SCAN+rVV10 from those of an unsheared film on that electrode, whose permittivity could differ by tens of percent."]}, "run_times": ["a search with the learned potential PET-MAD, 3 runs (12 to 23 atoms): 35 to 201 s each on 16 vCPUs (AMD EPYC).", "a search with the learned potential PET-MAD (23 atoms): 146 s on 32 vCPUs (Intel Xeon).", "PBEsol relaxation in VASP, 9 runs (12 to 23 atoms): 206 to 604 s each on 16 vCPUs (AMD EPYC, Intel Xeon).", "PBEsol forces on displaced atoms in VASP, 20 runs (23 atoms): 847 to 1,909 s each on 16 vCPUs (AMD EPYC, Intel Xeon).", "r²SCAN+rVV10 relaxation in VASP, 6 runs (12 to 23 atoms): 706 to 2,047 s each on 16 vCPUs (AMD EPYC, Intel Xeon).", "PBEsol permittivity and Born charges by perturbation theory in VASP, 3 runs (23 atoms): 1,501 to 1,639 s each on 16 vCPUs (AMD EPYC, Intel Xeon).", "r²SCAN+rVV10 forces on displaced atoms in VASP, 25 runs (23 atoms): 549 to 2,081 s each on 16 vCPUs (AMD EPYC, Intel Xeon).", "r²SCAN+rVV10 relaxation under constant forces in VASP, 2 runs (23 atoms): 1,220 to 1,327 s each on 16 vCPUs (AMD EPYC).", "r²SCAN+rVV10 levels on a fine mesh in VASP (23 atoms): 789 s on 16 vCPUs (AMD EPYC).", "PBEsol relaxation under constant forces in VASP, 2 runs (23 atoms): 272 to 386 s each on 16 vCPUs (AMD EPYC).", "PBEsol levels on a fine mesh in VASP, 3 runs (23 atoms): 435 to 478 s each on 16 vCPUs (AMD EPYC).", "LDA relaxation in VASP, 3 runs (12 to 23 atoms): 361 to 1,185 s each on 16 vCPUs (AMD EPYC, Intel Xeon).", "LDA forces on displaced atoms in VASP, 8 runs (23 atoms): 221 to 1,541 s each on 16 vCPUs (AMD EPYC, Intel Xeon).", "LDA permittivity and Born charges by perturbation theory in VASP (23 atoms): 1,328 s on 16 vCPUs (AMD EPYC).", "LDA relaxation under constant forces in VASP, 2 runs (23 atoms): 234 to 486 s each on 16 vCPUs (AMD EPYC, Intel Xeon).", "LDA levels on a fine mesh in VASP (23 atoms): 217 s on 16 vCPUs (Intel Xeon).", "HSE06 single point in VASP, 2 runs (23 atoms): 594 to 655 s each on 32 vCPUs (AMD EPYC, Intel Xeon).", "dielectric-dependent hybrid single point in VASP (23 atoms): 554 s on 32 vCPUs (Intel Xeon).", "a relaxation with the learned potential PET-MAD, 2 runs (23 atoms): 42 to 50 s each on 8 vCPUs (Intel Xeon)."]}